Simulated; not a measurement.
{"formula": "TlHP2O6", "space_group": "P-1", "property": "electric field gradients and quadrupole couplings", "method": {"name": "r²SCAN", "program": "dft", "known_error": "In our tests on 74 crystals, 83 quadrupole couplings of various elements lay typically 10% from the measured ones, and within 25% four times in five, though small ones can be far off."}, "notes": ["The gradients are for atoms at rest. Vzz is the tensor's principal value of largest size. A coupling is the size of eQVzz/h, for the isotope's tabulated quadrupole moment Q (Stone, IAEA, INDC(NDS)-0833, 2021). A site's number counts its element's sites in the structure's order.", "Spin–orbit coupling is left out, which can move the gradients at and beside Tl. In our tests it moved some heavy elements' by next to nothing, and Bi's in Bi₂Se₃ by over half.", "We haven't compared a gradient at Tl with measurement, so the known error doesn't cover it.", "Our tests had no ²H. Where water or a CH₃, NH₃ or NH₄ group turns, a measured coupling is an average, and can be far smaller.", "The remaining notes are on the crystal's structure and ground state.", "The gap in r²SCAN is typically 20 to 30% too narrow, by our tests.", "With spin–orbit coupling a gap in r²SCAN is usually too narrow, so it needn't be nearer the real one than the gap without."], "caution": "Some of these results are doubtful; see the notes after them.", "values": {"sites": {"Tl": {"Vzz_1e21_V_per_m2": 5.99, "asymmetry": 0.83}, "H": {"Vzz_1e21_V_per_m2": 1.88, "asymmetry": 0.17, "isotope": "2H", "quadrupole_coupling_size_MHz": 0.13, "highest_NQR_line_MHz": 0.103}, "P1": {"Vzz_1e21_V_per_m2": -8.07, "asymmetry": 0.49}, "P2": {"Vzz_1e21_V_per_m2": -7.1, "asymmetry": 0.43}, "O1": {"Vzz_1e21_V_per_m2": 8.62, "asymmetry": 0.12, "Vzz_axis": "towards a neighbouring P", "isotope": "17O", "quadrupole_coupling_size_MHz": 5.34, "highest_NQR_line_MHz": 1.6}, "O2": {"Vzz_1e21_V_per_m2": 13.1, "asymmetry": 0.46, "Vzz_axis": "at 25° to its shortest bond (to P)", "isotope": "17O", "quadrupole_coupling_size_MHz": 8.08, "highest_NQR_line_MHz": 2.33}, "O3": {"Vzz_1e21_V_per_m2": 7.63, "asymmetry": 0.09, "Vzz_axis": "towards a neighbouring P", "isotope": "17O", "quadrupole_coupling_size_MHz": 4.72, "highest_NQR_line_MHz": 1.41}, "O4": {"Vzz_1e21_V_per_m2": 7.61, "asymmetry": 0.31, "Vzz_axis": "towards a neighbouring P", "isotope": "17O", "quadrupole_coupling_size_MHz": 4.71, "highest_NQR_line_MHz": 1.39}, "O5": {"Vzz_1e21_V_per_m2": 13.1, "asymmetry": 0.41, "Vzz_axis": "at 24° to its shortest bond (to P)", "isotope": "17O", "quadrupole_coupling_size_MHz": 8.1, "highest_NQR_line_MHz": 2.36}, "O6": {"Vzz_1e21_V_per_m2": 11.4, "asymmetry": 0.64, "Vzz_axis": "at 37° to the line to its nearest atom, an H", "isotope": "17O", "quadrupole_coupling_size_MHz": 7.07, "highest_NQR_line_MHz": 1.99}}}, "structure": {"cell": {"a": 4.604, "b": 7.179, "c": 10.323, "alpha": 105.5, "beta": 112.65, "gamma": 89.67}, "sites": [["Tl", "2i", 0.1689, 0.1976, 0.4181], ["H", "2i", 0.1628, 0.7125, 0.8987], ["P", "2i", 0.0415, 0.6656, 0.2387], ["P", "2i", 0.5475, 0.164, 0.865], ["O", "2i", 0.0435, 0.5394, 0.7732], ["O", "2i", 0.245, 0.2593, 0.8797], ["O", "2i", 0.1495, 0.8117, 0.3853], ["O", "2i", 0.473, -0.0212, 0.7485], ["O", "2i", 0.2976, 0.6637, 0.168], ["O", "2i", 0.2401, 0.8428, 0.9809]], "relaxed_in": "r²SCAN", "starting_structure": "a guess, made by putting other elements into another crystal's structure, and relaxing or resizing it with learned potentials"}, "ground_state": {"method": "r²SCAN", "program": "dft", "energy_above_hull_meV_per_atom": 0, "magnetic_order": "none"}, "notes_on_the_results": {"notes": ["By Löwdin's projections, O2's p orbital along the axis of Vzz holds 1.48 electrons, and the two across it 1.80 each on average; O5's p orbital along the axis of Vzz holds 1.48 electrons, and the two across it 1.80 each on average; O6's p orbital along the axis of Vzz holds 1.47 electrons, and the two across it 1.79 each on average. These counts move charge from anions to cations, so they compare only between sites with like neighbours, and to about 0.03 electron. In our tests such counts followed large changes of a gradient, but not always those of about 10%.", "Where the asymmetry is near 1, Vzz's sign and axis say little.", "The remaining notes are on the crystal's structure and ground state.", "The crystal's relaxation moved far from the starting structure."]}, "run_times": {"this_property": ["r²SCAN single point with electric field gradients (20 atoms, 140 k-points): 20 s on 16 vCPUs (Intel Xeon).", "r²SCAN single point (20 atoms, 140 k-points): 21 s on 16 vCPUs (Intel Xeon).", "Together these used 11 vCPU-minutes."]}}